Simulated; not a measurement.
{"formula": "FeIr3", "space_group": "Pmmm", "property": "orbital make-up of the electronic states", "method": {"name": "r²SCAN, with Löwdin's projections of the states", "program": "our DFT code", "known_error": "In our tests on 61 crystals, our DFT code and VASP agreed within 0.05 eV on a centre and 1 point on a share nine times in ten, but another choice of orbitals often changes a share by 10 to 60% of itself, and typically moves a centre by 0.1 eV, or by 0.3 for an early metal's d and 0.7 for a metal's p."}, "notes": ["Our DFT code projects the states on free atoms' orbitals, made orthogonal by Löwdin's method, and our own script averages over energy, so counts and shares are approximate.", "A shell's centre is the mean energy of the middle 80% of its filled states, over all its element's atoms, and its marks are the means around their 10% and 90% points. Its count includes its share of the bonds, so a formally empty shell has one too.", "Energies are from the Fermi level, and states are counted down to −12 eV. A shell may have gaps between its marks, so its centre is a mean and needn't be a level. Weight in a distant band can pull a mark far out, and the centre too.", "Densities of states are of both spins, and are converged to about 5%, except beside narrow peaks and in dips. Those at the Fermi level are averaged over about 0.1 eV, so beside a steep edge they take in its tail.", "The rest of the states lies in shells that aren't named, such as most elements' outer s, or in no orbital, as between the atoms. Most metals' empty p shells aren't projected on, so their neighbours' counts and shares take in part of that weight.", "These states are calculated without spin–orbit coupling, which would split Ir 5d.", "The remaining notes are on the crystal's structure and ground state.", "r²SCAN puts the magnetic metals Cr, Fe and Co too low in energy beside many of their compounds, so one that has been made can seem unstable, most of all where that element is among its competing phases.", "r²SCAN can give a metal moments that are too large, or that the real one lacks, and can choose the wrong order."], "caution": "The crystal's structure or ground state is in some doubt; see the notes after the results.", "structure": {"cell": {"a": 2.719, "b": 3.764, "c": 5.378}, "sites": [["Fe", "1a", 0, 0, 0], ["Ir", "1c", 0, 0, 0.5], ["Ir", "2t", 0.5, 0.5, 0.2455]], "relaxed_in": "r²SCAN", "starting_structure": "a calculated one from the Alexandria database"}, "values": {"filled_shells": {"Fe 3d": {"electrons_per_atom": 6.5, "centre_eV": -3.48, "lower_mark_eV": -5.8, "upper_mark_eV": -1.0}, "Ir 5d": {"electrons_per_atom": 7.9, "centre_eV": -3.82, "lower_mark_eV": -6.7, "upper_mark_eV": -0.9}}, "states_at_the_fermi_level_per_eV_per_atom": 0.87, "mean_states_per_eV_per_atom_in_ranges_from_the_fermi_level": {"−1.5 to 0 eV": 0.94, "−0.3 to 0 eV": 0.78, "0 to 0.3 eV": 0.93, "0 to 1.5 eV": 1.03}, "shares_at_the_fermi_level_percent": {"Ir 5d": 68, "Fe 3d": 25, "the rest": 8}, "states_at_the_fermi_level_per_eV_per_atom_of_its_element": {"Fe 3d": 0.86, "Ir 5d": 0.79}}, "ground_state": {"method": "r²SCAN", "program": "our DFT code", "energy_above_hull_meV_per_atom": 51, "magnetic_order": "antiferromagnetic"}, "notes_on_the_results": {"notes": ["Within 1.5 eV of the Fermi level the density of states, per eV and atom and averaged over about 0.1 eV, is highest (1.28) at −1.45 eV. Within 1.5 eV of the Fermi level it is lowest (0.73) at −0.15 eV.", "The remaining notes are on the crystal's structure and ground state.", "Another structure of this formula, one from the Materials Project in space group I4/mmm, lies 35 meV per atom below the crystal.", "Another structure of this formula, one from the Materials Project in space group Pm-3m, lies 20 meV per atom below the crystal."]}, "run_times": {"this_property": ["Our DFT code, r²SCAN single point with density of states (8 atoms, 520 k-points, 2,592-point k-mesh for the density of states, spin-polarised): 41 s on 16 vCPUs (AMD EPYC)."]}}